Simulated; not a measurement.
{"formula": "Co3SnN", "space_group": "Fd-3m", "property": "altermagnetism and spin splitting", "method": {"name": "r²SCAN", "program": "dft", "known_error": "Its classing of a given order agreed with a second analysis for all 137 antiferromagnets in our tests, so it is as sure as the calculated order and structure."}, "notes": ["The values leave out spin–orbit coupling.", "The remaining notes are on the crystal's structure and ground state.", "A non-collinear magnetic order, of which none was calculated, may be lower.", "r²SCAN can give a metal moments that are too large, or that the real one lacks, and can choose the wrong order.", "r²SCAN puts the magnetic metals Cr, Fe and Co too low in energy beside many of their compounds, so this crystal's energy above the hull may be too high."], "caution": "The crystal's structure or ground state is in some doubt; see the notes after the results.", "structure": {"origin_choice": 2, "cell": {"a": 9.965}, "sites": [["Co", "48f", 0.4364, 0.125, 0.125], ["Sn", "16c", 0, 0, 0], ["N", "16d", 0.5, 0.5, 0.5]], "relaxed_in": "r²SCAN", "starting_structure": "a calculated one from the Open Quantum Materials Database"}, "values": {"is_altermagnet": false, "largest_spin_moment_within_a_sphere_μB": 0.82, "best_other_order_less_best_altermagnet_meV_per_magnetic_atom": -44}, "ground_state": {"method": "r²SCAN", "program": "dft", "energy_above_hull_meV_per_atom": 42, "magnetic_order": "antiferromagnetic"}, "notes_on_the_results": {"notes": ["In the calculated order, spins are opposed in 1/3 of the Co–Co pairs at 2.64 Å and in 2/3 at 2.66 Å. The real crystal's pattern can be another.", "It isn't an altermagnet, since an inversion takes one spin's atoms to the other's, which makes the two spins' bands the same at every k-point. Of the orders that were searched, the best altermagnet lies 44 meV per Co higher. That compares the best order of each sort on the structure and k-points of the search's rougher runs, and so leaves out what each gains by relaxing.", "The remaining notes are on the crystal's structure and ground state.", "In its magnetic order, a distortion strains the crystal by up to 0.3% and shifts atoms by up to 0.01 Å, which is averaged out in the structure that is given."]}}